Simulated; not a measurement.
{"formula": "RbTlMn2Br6", "space_group": "C2/c", "property": "magnetic ground state among collinear orders", "method": {"name": "r²SCAN+U+rVV10 (U = 1.7 eV on Mn)", "program": "dft", "known_error": "On oxides and halides with a U in our tests, it told rightly whether a magnet has a net moment or is an antiferromagnet in 158 of 184, missed measured ordered moments by 0.3 μB on average, and gave an order to 10 of 11 that really have none. Its competing phases and elements may have used any of our builds. Put on one zero, their energies agreed within 0.13 meV per atom in nine of ten, but about one magnetic run in fifty ended in another state."}, "notes": ["The moments are spins alone, and a site's is that within a sphere whose radius is about 0.4 of its atom's shortest bond.", "The values with spin–orbit coupling rest on a further run, with no atom moved and the spins started along c. All the others leave it out.", "In our tests on five chlorides and bromides, the gap in r²SCAN with a U was up to 1.5 eV too narrow.", "With spin–orbit coupling a gap in r²SCAN+U+rVV10 is usually too narrow, so it needn't be nearer the real one than the gap without."], "caution": "Some of these results are doubtful; see the notes after them.", "structure": {"cell": {"a": 15.155, "b": 12.16, "c": 7.8, "beta": 108.52}, "sites": [["Rb", "4e", 0, 0.1913, 0.25], ["Tl", "4e", 0, 0.6391, 0.25], ["Mn", "8f", 0.2192, 0.0837, 0.7428], ["Br", "8f", 0.1094, 0.4249, 0.1632], ["Br", "8f", 0.1319, 0.0427, -0.0259], ["Br", "8f", 0.1743, 0.2739, 0.643]], "relaxed_in": "r²SCAN+U+rVV10 (U = 1.7 eV on Mn)", "starting_structure": "a calculated one from the Alexandria database"}, "values": {"magnetic_order": "antiferromagnetic", "kind_of_order_is_decided_in_this_method": true, "net_moment_μB_per_formula_unit": 0.0, "site_moments_μB": {"Mn": [4.4, -4.4]}, "with_spin_orbit": {"sizes_of_spin_moments_μB": {"Mn": 4.4}}, "without_it_on_the_same_k_points": {"sizes_of_spin_moments_μB": {"Mn": 4.4}}, "list_of_orders": [{"order": "spins opposed in all of the Mn–Mn pairs at 4.41 Å, all at 5.56 Å and all at 6.69 Å", "energy_meV_per_magnetic_atom": -11.2}, {"order": "the ground state's order (spins opposed in all of the Mn–Mn pairs at 4.41 Å, none at 5.56 Å and all at 6.69 Å)", "energy_meV_per_magnetic_atom": -11.1}, {"order": "spins opposed in all of the Mn–Mn pairs at 4.41 Å, all at 5.56 Å and none at 6.69 Å", "energy_meV_per_magnetic_atom": -11.1}, {"order": "spins opposed in all of the Mn–Mn pairs at 4.41 Å, none at 5.56 Å and none at 6.69 Å", "energy_meV_per_magnetic_atom": -11.0}, {"order": "parallel spins", "energy_meV_per_magnetic_atom": 0}]}, "ground_state": {"method": "r²SCAN+U+rVV10", "program": "dft", "energy_above_hull_meV_per_atom": 87}, "notes_on_the_results": {"notes": ["By their coarse meshes of k-points, the list's energies can be several meV off.", "The crystal's relaxation moved far from the starting structure.", "Spins are opposed in all of the Mn–Mn pairs at 4.40 Å and in none at 5.56 Å. The spins form (110) layers 1.6 to 3.7 Å apart, two up and two down.", "This is the lowest state found from 15 collinear starts. The list's distances and energies, per Mn, are from rougher runs with fewer k-points, on the structure relaxed from parallel spins. With the two compared states relaxed and with the full k-points, this state lies 11.4 meV per Mn below parallel spins. The order that is lowest in the list has no final run to set against this one, so the pattern of the opposed spins is in doubt. The list leaves out further states, from −6.2 up."]}}